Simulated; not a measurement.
{"film": "amorphous In–Ga–Zn oxide (In:Ga:Zn = 2:2:1)", "defect": "one N in place of an O", "series": "N atoms in place of O in amorphous In–Ga–Zn oxide (In:Ga:Zn = 2:2:1), from site to site", "method": "Plane-wave PAW DFT in our DFT code, at the one k-point (¼, ¼, ¼) and at the film's own fixed lattice. r²SCAN found the structures, with the middle of a smooth cutoff at 330 eV in the searches and then at 540 eV. HSE06, DD-PBE0 and HISS are single points at those structures, at 510 eV. DD-PBE0 has 1/ε∞ = 0.278 of exact exchange, by the film's calculated ε∞, and HISS is a double range-separated hybrid. An even number of electrons was relaxed without spin, and then tested for a lower magnetic state in r²SCAN, but not in the hybrids. \"HSE06, relaxed\" is no single point, but has each structure converged again in HSE06. At each charge DFT relaxed starting structures about the site. Where a first round of those gave a form of the wanted sort, with an even number of electrons, a learned potential proposed more. The lowest form of that sort was taken, which needn't be the lowest in the cell. Where hops were searched, it then settled, step by step, into any lower minimum that it reaches with its charge kept, either over less than 0.2 eV or, if that minimum is no hop away, by a way no higher than its lowest hop. The film wasn't annealed about it. At −1 it's the ion N³⁻ at the chosen O's site, or within 2.5 Å of it. At 0 that N has one hole, and at +1 it's bonded to a neighbouring O, wherever the two then lie. A lone N with two holes, or one that is bonded to several O, wasn't searched. A single hole counts as trapped if two atoms have at least 0.45 of its spin in r²SCAN, by Hirshfeld's moments. r²SCAN tends to spread a hole, and to distort the film too little about it. It may find none where a hybrid would, and the hybrids' single points may bind one too weakly. That, or a missed form, would make the correlation energy U too low. A formation energy has the Fermi level at the same method's conduction edge, counts N from ½N₂ and O from ½O₂ at rest, and has Kumagai and Oba's correction for a charge's images. A level (q/q′) is the Fermi level at which those charges' lowest forms tie. Unless they say otherwise, levels are counted from the same method's conduction edge in the perfect cell, with its atoms at rest, so a positive one is in the band. The valence edge is that cell's highest filled level, and a level under it means that the holes would rather be in the band. Two charges' forms may lie at different places, and what is calculated from both then includes the energy of that move. The edges are from a 2×2×2 mesh through Γ. Electrons that spread over more than a quarter of the atoms are the band's, and give no value. Atoms' charges and spins, lengths and harmonic wavenumbers are r²SCAN's, the last with all but the defect's own atoms held. A free energy adds the ideal gases, those atoms' modes and an O₂'s spin states, less the chosen O's three modes for each O of the film that those atoms include or replace, and no other change in the film's vibrations or edges. To see whether the glass itself had relaxed, each of r²SCAN's forms was undone and relaxed, which can miss a gain. A form one hop away wasn't, and may include one. It's the end of a hop that was recorded, and others may end lower. In, Ga and Zn count as bonded to O, F or N within 2.65, 2.35 and 2.5 Å, and to Cl within 0.35 more. Two anions are bonded within 2.1 Å, or 2.3 with Cl. A metal's count of O leaves out an added O₂. Its bond to O is broken or made if it passes that length by 0.15 Å on both sides. Coordinates are in Å from the middle of the defect's anions, or from the O that has most of a lone hole, as are a form's distances to the chosen site and to other forms. The film's change leaves out any atom that is added or taken out, with its bonds.", "film's_making": "The film is modelled by 8 cubic, periodic and stoichiometric cells of 168 atoms, with no surface and no hydrogen of their own. A learned potential cooled each from a melt, at 10 K/ps from 1,900 to 700 K, at no pressure. r²SCAN relaxed the cells to zero pressure, though a cube keeps a shear stress of about 1 GPa, and aged them: it put a vacancy (neutral, and +2) or a proton at each O, or a hydride beside each metal atom, relaxed, undid that and relaxed again, and kept any form that was over 0.04 eV lower with no O–O or metal–metal bond. A wider search can still find lower ones. A sputtered or ALD film isn't made so, and its structure may differ.", "known_errors": "At 30 sites of ten such defects in three compositions, r²SCAN's search was repeated with up to twice the starts and other random shakes. Of their 55 forms, 51 kept their energy within 0.05 eV. The other four differed by 0.3 to 0.5 eV (20 to 35% of r²SCAN's mean gap), two each way, so a search can miss a lower form. In cells four times as large, relaxed again in r²SCAN at the lower cutoff and with no new search, 55 formation energies moved by 0.13 eV, and 39 levels by 0.12 (root mean squares; both about 9% of that gap). Those of charged added O, of two holes and of two trapped electrons moved by up to 0.5. At the same structures, 16 r²SCAN levels differed in VASP by 0.04 eV, and 47 formation energies by 0.08 (root mean squares; 3 and 6% of that gap). From each method's conduction edge, 27 two-electron levels of added O, and of N, F or Cl in an O's place, lay on average 0.60 eV higher in r²SCAN than in the RPA with G₀W₀'s edge, and 0.42 higher in HSE06 (20 and 14% of G₀W₀'s gap). DD-PBE0's and HISS's differed from the RPA's by 2 and 4% of it (root mean squares).", "lab_check": "No energy or level of this defect in an amorphous film was compared with a measurement, so those and their trends with composition are unchecked. In crystals, the enthalpies of making Zn₃N₂, GaN and InN from their metals' oxides and N₂, with O₂ given off, were compared with measured ones, at 298 K and with r²SCAN's harmonic modes. HSE06's were 8% too low (0.39 eV for each N; a root mean square), which misses our bar of 0.2 eV, DD-PBE0's 8%, r²SCAN's 6% and HISS's 3%. HSE06's changes between metals were off by 22% of the measured changes, within our bar of 50%. In crystalline ZnO, the (0/−1) level's depth under the conduction edge was compared with a measured optical threshold. HSE06's was 45% too shallow (0.95 eV), which misses our bar of 0.3 eV, r²SCAN's 72%, DD-PBE0's 30% and HISS's 27%, though a threshold can overstate a level's depth. There HSE06 puts most of the neutral form's hole on N, as is observed. The level's change between oxides is unchecked. HSE06's gap of amorphous InGaZnO₄ is 21% under measured ones, and DD-PBE0's and HISS's are 8 to 9% over.", "cell": {"atoms": "In28 Ga28 Zn14 O98", "side_Å": 12.85, "film's_density_g/cm³": 5.88}, "site": "cell 7, site 162 (InGa2), an O that was chosen at random, apart from its cell's others", "that_O_in_the_perfect_film": {"its_metals_(and_how_many_O_each_has)": "Ga at 1.83 Å (4 O), Ga at 1.99 Å (6 O), In at 2.14 Å (6 O)", "Bader_charge_e": -1.31, "electron's_potential_energy_over_the_mean_at_O_eV": 0.39, "atoms_within_3.5_Å_of_it_xyz": "O 0.00 0.00 0.00; Ga 1.17 0.16 1.39; Ga 0.44 -1.90 -0.41; In -1.81 0.06 -1.14; O 1.69 -1.67 1.20; O -0.91 -1.85 -1.82; O 1.73 -1.33 -1.76; O -0.79 -2.70 0.87; O -1.87 0.23 2.29; O -0.56 0.82 -2.80; Zn 0.90 1.88 -2.13; O 2.31 1.60 1.10; O -2.57 1.77 -0.10; Ga -1.85 1.94 1.64; O -0.18 2.64 1.84; O 0.24 3.12 -0.82; O -3.21 -1.16 0.22; O 1.11 0.26 3.31"}, "cell's_gap_eV": {"r²SCAN": 1.27, "HSE06": 2.4, "DD-PBE0": 3.38, "HISS": 3.34, "HSE06, relaxed": 2.41}, "calculated_static_permittivity_in_the_correction": 12.5, "charges": [{"charge": "+1", "starting_structures": "33", "it_is": "N bonded to an O", "bonds": ["O–N at 1.583 Å"], "its_anions": [{"atom": "O", "its_metals_(and_how_many_O_each_has)": "Ga at 1.95 Å (4 O), Zn at 2.06 Å (4 O), In at 2.29 Å (5 O)", "Bader_charge_e": -0.94}, {"atom": "N", "its_metals_(and_how_many_O_each_has)": "Ga at 1.91 Å (3 O), Ga at 2.22 Å (4 O), In at 2.25 Å (5 O)", "Bader_charge_e": -0.94}], "from_the_chosen_site_Å": 1.78, "film's_change": {"furthest_move": "O by 0.39 Å"}, "atoms_within_3.5_Å_xyz": "O -0.48 -0.02 0.63; N 0.48 0.02 -0.63; Ga -0.62 1.83 0.01; Ga 2.24 -0.07 0.09; Zn 0.28 -0.06 2.55; In -0.75 -0.18 -2.50; O -1.55 1.61 -1.60; O 0.96 2.58 0.47; O -2.17 -1.42 -1.10; In -2.70 -0.48 0.90; O 2.28 0.04 2.00; O 0.29 -3.01 -0.50; O -2.03 2.34 1.17; Ga 1.54 -2.33 -1.78; O 2.74 -1.86 -0.27", "its_own_atoms'_wavenumbers_cm⁻¹": [719, 666, 439, 392, 308, 250], "highest_filled_Kohn–Sham_level,_where_it's_over_the_valence_edge_and_lies_at_the_defect,_from_the_conduction_edge_eV": {"HSE06": -2.16, "DD-PBE0": -3.12, "HISS": -3.1, "HSE06, relaxed": -2.11}, "formation_energy_eV": {"r²SCAN": 5.6, "HSE06": 5.8, "DD-PBE0": 6.27, "HISS": 6.53, "HSE06, relaxed": 5.82}, "of_which_the_images'_correction_in_r²SCAN_eV": 0.12, "to_add_for_a_free_energy_eV": {"against": "1 bar of N₂ and 0.2 bar of O₂", "100 °C": -0.07}}, {"charge": "0", "starting_structures": "7, of which 1 shared their charge with a band, or had no bond to hold it", "its_anions": [{"atom": "N", "its_metals_(and_how_many_O_each_has)": "Ga at 1.86 Å (3 O), Ga at 1.98 Å (5 O), In at 2.20 Å (5 O)", "Bader_charge_e": -1.14, "spin": 0.79}], "atoms_with_at_least_0.1_of_the_hole's_spin": [{"atom": "N", "its_metals_(and_how_many_O_each_has)": "Ga at 1.86 Å (3 O), Ga at 1.98 Å (5 O), In at 2.20 Å (5 O)", "Bader_charge_e": -1.14, "spin": 0.79, "is_the_defect's_own_atom": true}], "from_the_chosen_site_Å": 0.18, "film's_change": {"furthest_move": "Zn by 0.82 Å", "move_over_0.5_Å": "1 Zn and 3 Ga", "bonds_broken": "3 Ga–O and 1 Zn–O", "bonds_made": "2 Ga–O and 1 Zn–O"}, "atoms_within_3.5_Å_xyz": "N 0.00 0.00 0.00; Ga 0.92 0.92 1.33; Ga 0.53 -1.86 -0.40; In -1.77 0.11 -1.29; O -0.83 -1.83 -1.92; O -1.81 0.23 2.14; O 1.82 -1.26 -1.77; O 1.79 -1.97 1.20; O -0.77 -2.73 0.75; O -0.13 2.51 1.73; O -0.47 0.91 -2.90; Ga -1.88 1.95 1.53; O -2.53 1.83 -0.22; O 2.48 1.82 0.89; Zn 1.02 1.98 -2.35; O 1.25 0.33 3.09; O -3.16 -1.15 0.10; O 0.51 3.24 -0.96", "formation_energy_eV": {"r²SCAN": 4.46, "HSE06": 4.52, "DD-PBE0": 4.51, "HISS": 4.52, "HSE06, relaxed": 4.52}}, {"charge": "−1", "starting_structures": "34", "it_is": "a nitride ion", "its_anions": [{"atom": "N", "its_metals_(and_how_many_O_each_has)": "Ga at 1.83 Å (3 O), Ga at 1.95 Å (5 O), Zn at 2.05 Å (3 O), In at 2.17 Å (5 O)", "Bader_charge_e": -1.58}], "from_the_chosen_site_Å": 0.21, "film's_change": {"furthest_move": "Zn by 0.85 Å", "move_over_0.5_Å": "2 Zn and 3 Ga", "bonds_broken": "3 Ga–O and 2 Zn–O", "bonds_made": "1 In–O, 2 Ga–O and 1 Zn–O"}, "atoms_within_3.5_Å_xyz": "N 0.00 0.00 0.00; Ga 0.70 0.74 1.53; Ga 0.37 -1.91 -0.17; Zn 0.70 1.28 -1.43; In -1.93 -0.10 -0.98; O -0.97 -2.03 -1.69; O 1.77 -1.54 -1.58; O -0.70 0.70 -2.68; O 1.60 -2.10 1.41; O -0.35 2.34 1.97; O 2.30 1.69 1.18; O -0.93 -2.83 0.98; O -2.06 0.06 2.41; O 0.38 3.07 -0.71; O -2.73 1.65 0.03; Ga -2.10 1.77 1.79; O 2.76 1.22 -1.49; O 1.04 0.17 3.31", "its_own_atoms'_wavenumbers_cm⁻¹": [761, 571, 447], "highest_filled_Kohn–Sham_level,_where_it's_over_the_valence_edge_and_lies_at_the_defect,_from_the_conduction_edge_eV": {"r²SCAN": -0.96, "HSE06": -1.92, "DD-PBE0": -2.86, "HISS": -2.74, "HSE06, relaxed": -2.01}, "formation_energy_eV": {"r²SCAN": 4.18, "HSE06": 3.93, "DD-PBE0": 3.54, "HISS": 3.68, "HSE06, relaxed": 3.89}, "of_which_the_images'_correction_in_r²SCAN_eV": 0.1, "to_add_for_a_free_energy_eV": {"against": "1 bar of N₂ and 0.2 bar of O₂", "100 °C": -0.04}}], "between_the_charges'_forms_in_r²SCAN_Å": {"+1 and 0": 1.6, "+1 and −1": 1.9, "0 and −1": 0.4}, "levels_from_the_conduction_edge_eV": {"(+1/−1)": {"r²SCAN": -0.71, "HSE06": -0.93, "DD-PBE0": -1.36, "HISS": -1.42, "HSE06, relaxed": -0.96}, "(+1/0)": {"r²SCAN": -1.14, "HSE06": -1.28, "DD-PBE0": -1.75, "HISS": -2.0, "HSE06, relaxed": -1.29}, "(0/−1)": {"r²SCAN": -0.28, "HSE06": -0.59, "DD-PBE0": -0.98, "HISS": -0.84, "HSE06, relaxed": -0.63}}, "those_levels_over_the_valence_edge_eV": {"(+1/−1)": {"r²SCAN": 0.56, "HSE06": 1.46, "DD-PBE0": 2.01, "HISS": 1.92, "HSE06, relaxed": 1.45}, "(+1/0)": {"r²SCAN": 0.13, "HSE06": 1.12, "DD-PBE0": 1.62, "HISS": 1.34, "HSE06, relaxed": 1.12}, "(0/−1)": {"r²SCAN": 0.99, "HSE06": 1.81, "DD-PBE0": 2.4, "HISS": 2.5, "HSE06, relaxed": 1.78}}, "correlation_energy_U,_the_second_electron's_level_less_the_first's_eV": {"r²SCAN": 0.86, "HSE06": 0.69, "DD-PBE0": 0.78, "HISS": 1.16, "HSE06, relaxed": 0.66}, "stablest_of_these_charges_at_the_conduction_edge,_before_any_hop": {"r²SCAN": "−1", "HSE06": "−1", "DD-PBE0": "−1", "HISS": "−1", "HSE06, relaxed": "−1"}, "those_methods_agree_on_it": true, "note_on_the_runs": "A run of rough relaxations has up to four, with the time of all and the steps of the longest.", "run_times": ["rough r²SCAN relaxations of a search, in our DFT code, 41 runs (168 atoms): 104 to 2,466 s each on 4 vCPUs (AMD EPYC, Intel Xeon).", "relaxations with a learned potential, and not DFT, 2 runs (168 atoms): 7 to 9 s each on one shared H100.", "r²SCAN relaxation and single point, in our DFT code, 5 runs (168 atoms): 245 to 655 s each on 8 vCPUs (Intel Xeon).", "single points in HSE06, DD-PBE0, HISS, with the search for lower states, in our DFT code, 3 runs (168 atoms): 50 to 104 s each on one H100.", "HSE06 relaxation and single point, in our DFT code, 3 runs (168 atoms): 23 to 52 s each on one H100.", "r²SCAN force constants by finite differences, in our DFT code, 3 runs (168 atoms): 208 to 1,450 s each on 8 vCPUs (AMD EPYC, Intel Xeon).", "the molecule N₂ in each method, with its modes, in our DFT code (2 atoms): 272 s on 8 vCPUs (Intel Xeon).", "the molecule O₂ in each method, in our DFT code (2 atoms): 53 s on one H100.", "rough r²SCAN relaxations of a search, in our DFT code (168 atoms): 57 s on 8 vCPUs (AMD EPYC).", "r²SCAN relaxation and single point, in our DFT code (168 atoms): 15 s on one H200.", "single points in HSE06, DD-PBE0, HISS, with the search for lower states, in our DFT code (168 atoms): 37 s on one H200.", "HSE06 relaxation and single point, in our DFT code (168 atoms): 31 s on one H200.", "single points in r²SCAN, HSE06, DD-PBE0, HISS, with the search for lower states, in our DFT code (168 atoms): 126 s on one H200.", "single points in HSE06, with the search for lower states, in our DFT code (168 atoms): 37 s on one H200."]}